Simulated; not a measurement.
{"step": "cyclo[CH(O)CHCHCHCH]* + O* → cyclo[CCHCH(O)CHCH]* + OH*", "face": "Ir(100)", "about": "Part of a network of reactions for the thermal atomic layer deposition of Ir on itself. The slab was cut from the crystal at rev-vdW-DF2's lattice (a = 3.859 Å), and is 7.7 Å thick, with its lowest 60% of atoms held. In rev-vdW-DF2 its surface energy is 22% above that of the lowest face that was tried, (111). In rev-vdW-DF2's tests of this slab with Cl, CO and an adatom, a finer k-mesh than the energies' moved an energy of adsorption by up to 0.009 eV (0.5%), a wider cell (where the site was the same) by 0.02 eV (0.9%), and more held layers by 0.06 eV (3.3%), where the percentages are of those energies' mean size. This face is as it was cut. A real clean Ir(100) takes on a denser, nearly hexagonal top layer, which many adsorbates undo, and which wasn't calculated.", "method": "Plane-wave PAW DFT in our DFT code. rev-vdW-DF2 made the structures and vibrations, from starts that learned potentials proposed, and r²SCAN+rVV10, optB88-vdW and RPBE are single points on those structures. optB88-vdW is close kin to rev-vdW-DF2, so their agreement shows little, and RPBE has no dispersion, so it binds large fragments too weakly. A star marks what is adsorbed. Each fragment is alone in its cell on a clean face, where a film that grows is crowded and rough. Energies are electronic, with no zero-point energy unless they say so. The slab is Ir80, with its lowest 48 atoms held, in a cell of 1.19 nm² by 25 Å, with a dipole correction. Its k-mesh is 2×2 shifted for structures and 3×3 shifted for energies, which are extrapolated from a Gaussian smearing of 0.2 eV. Each energy had a search for lower electronic states. rev-vdW-DF2's also tested for a magnet, and the other methods have spin only where it found one. Wavenumbers are with the slab held still, so by the reduced mass the stretch of a bond to one of its atoms is too low, by up to about half where that atom is much the lighter. Reactants and products are each at their lowest found, and apart, from runs that aren't among those timed here. Atoms count as bonded within 1.22 times the sum of their covalent radii plus 0.1 Å, and hollows of different stacking aren't told apart.", "search": "The learned potential PET-MAD began 18 scans and 40 guesses with the bonds half made, and refined the lowest, which it also tried at 24 other places. Another learned potential climbed from 32 copies of the lowest tops. DFT tried 3 of the lowest paths, and a lower one may exist. Moves between sites and conformers are taken to be faster than the step. One calculator jumped between all these structures, which is the likely cause of any warning on its trajectory's energy.", "known_errors": ["Against 15 barriers of small molecules on Ru, Rh, Ir and NiAl, derived from measurements (three are those of functionals that match molecular beams, one of them RPBE), the mean absolute error was 0.41 eV (46% of the mean size) in rev-vdW-DF2, 0.50 (55%) in r²SCAN+rVV10, 0.35 (39%) in optB88-vdW and 0.16 (18%) in RPBE. On average rev-vdW-DF2 put the 7 from the gas 0.56 eV (77%) too low, the 5 splittings on the surface 0.29 eV (31%) too low and the 3 recombinations 0.28 eV (22%) too high. In rev-vdW-DF2, 29 differences between them of over 0.2 eV (0.87 on average) were 58% off, and 86% had the right sign. So rev-vdW-DF2 missed our pass mark (0.2 eV and 25%, with differences under 50% off and 85% right in sign). RPBE met it. Trends between faces are barely tested. No measured case had a halogen, a precursor or a large ligand, or was on Mo or a silicide.", "A random 162 steps were searched again on PET-MAD alone, about three times as hard and from another seed. In rev-vdW-DF2 its top was over 0.1 eV lower (about 14% of a typical barrier) in 24, and that much higher in 11. Only 10 of the lower ones were converged saddles that lead to the products, and those were at most 0.5 eV lower.", "As a test of the program alone, VASP made r²SCAN+rVV10 single points on the same structures for 1099 steps of smaller fragments without spin. Its barriers differed from our DFT code's by a mean 0.004 eV (0.6% of their mean size), and by at most 0.03."], "outcome": "The top is a saddle that was converged on DFT's forces, with a negative curvature along its mode. DFT relaxations from its two sides gave the structures before and after it. Those could stop at 0.05 eV/Å, so either may be a shelf and no true minimum.", "top_above_the_reactants_eV": {"rev-vdW-DF2": 1.23, "r²SCAN+rVV10": 1.33, "optB88-vdW": 1.27, "RPBE": 1.2, "range": "0.13 eV, 10% of their mean size (0.10 eV without RPBE)"}, "reaction_energy_eV": {"rev-vdW-DF2": 0.27, "r²SCAN+rVV10": 0.23, "optB88-vdW": 0.36, "RPBE": 0.33, "range": "0.13 eV, 44% of their mean size (0.13 eV without RPBE)", "signs": "agree"}, "rates": {"about": "By transition-state theory, at kT/h over the highest in free energy of the top and the two sides, with no tunnelling, diffusion or count of equivalent paths. Where two fragments meet, a constant is per site, and is to be multiplied by both coverages. The adsorbate's atoms vibrate harmonically on a rigid slab, with imaginary modes and those under 50 cm⁻¹ raised to that, which understates the entropy of what is loosely bound.", "°C": [200, 300, 400], "forward": {"rev-vdW-DF2_zero_point_change_to_the_top_eV": -0.11, "rev-vdW-DF2_prefactor_over_the_top_at_300_°C_per_s": "4.1e+12", "log10_rate_constant_per_s": {"rev-vdW-DF2": [0.7, 2.8, 4.3], "r²SCAN+rVV10": [-0.3, 1.9, 3.6], "optB88-vdW": [0.3, 2.4, 4.0], "RPBE": [1.1, 3.1, 4.5], "range": [1.4, 1.2, 0.9], "range_without_RPBE": [1.0, 0.9, 0.7]}}, "backward": {"rev-vdW-DF2_zero_point_change_to_the_top_eV": -0.06, "rev-vdW-DF2_prefactor_over_the_top_at_300_°C_per_s": "4.3e+12", "log10_rate_constant_per_s": {"rev-vdW-DF2": [3.2, 4.8, 6.0], "r²SCAN+rVV10": [1.6, 3.5, 4.9], "optB88-vdW": [3.7, 5.2, 6.3], "RPBE": [4.1, 5.5, 6.6], "range": [2.5, 2.0, 1.7], "range_without_RPBE": [2.1, 1.7, 1.4]}}}, "in_rev-vdW-DF2": {"apart": {"cyclo[CH(O)CHCHCHCH]*": "O to 2 Ir; C to 1 Ir (×4)", "O*": "O to 2 Ir", "OH*": "O to 2 Ir", "cyclo[CCHCH(O)CHCH]*": "O to 2 Ir; C to 1 Ir (×2); C to 2 Ir (×2)"}, "along_the_path": {"before": {"eV_against_the_top_on_the_structures_mesh": -1.16, "parting_C8–H9_Å": 1.09, "forming_H9–O12_Å": 2.23, "bonded": "O to 1 Ir; C to 1 Ir (×4); O to 2 Ir"}, "top": {"eV_against_the_top_on_the_structures_mesh": 0.0, "parting_C8–H9_Å": 1.64, "forming_H9–O12_Å": 1.05, "bonded": "O to 1 Ir; C to 1 Ir (×4); O to 2 Ir"}, "after": {"eV_against_the_top_on_the_structures_mesh": -0.01, "parting_C8–H9_Å": 1.87, "forming_H9–O12_Å": 1.01, "bonded": "O to 1 Ir; C to 1 Ir (×4); O to 2 Ir"}}, "at_the_top": {"bonds_to_the_slab_Å": {"O1–Ir(s)": [1.96], "C4–Ir(s)": [2.15], "C6–Ir(s)": [2.24], "C8–Ir(s)": [2.08], "C10–Ir(s)": [2.13], "O12–Ir(s)": [2.07, 2.08]}, "own_bonds_Å": {"O1–C2": 1.39, "C2–C4": 1.55, "C4–C6": 1.48, "C6–C8": 1.44, "C2–C10": 1.57, "C8–C10": 1.47}, "bader_charge_e": -1.13, "bader_charges_e": {"O1": -0.92, "C2": 0.57, "C4": -0.11, "C6": -0.1, "C8": -0.26, "C10": -0.13, "O12": -0.93}, "work_function_eV": {"clean": 5.81, "with_it": 5.19}, "d_band_centre_of_the_bonded_atoms_when_clean_eV": -2.02, "largest_move_of_a_slab_atom_Å": 0.13, "wavenumbers_cm-1": "133i 140 155 228 327 357 386 403 430 458 498 543 573 684 710 793 795 883 927 932 958 977 988 1059 1091 1117 1140 1191 1231 1254 1265 2037 2843 2986 3004 3076", "structure_Å": "O1 0.00 0.00 1.99; C2 -0.92 0.90 2.50; H3 -0.84 0.86 3.61; C4 -2.41 0.62 2.14; H5 -2.88 -0.16 2.76; C6 -3.02 1.96 2.15; H7 -4.04 2.14 2.49; C8 -2.01 2.97 2.00; H9 -1.70 4.58 1.95; C10 -0.66 2.39 2.07; H11 0.11 2.89 2.67; O12 -1.49 5.54 1.57; Ir(s) -0.04 0.05 0.03; Ir(s) -2.81 0.10 0.10; Ir(s) -2.87 2.88 0.11; Ir(s) -0.08 2.78 0.05; Ir(s) -2.89 5.63 0.05; Ir(s) -0.04 5.56 0.09"}}, "run_times": ["a search for a fragment's poses with the learned potential PET-MAD (91 atoms): 694 s on 16 vCPUs (Intel Xeon).", "a search for a step's saddles with the learned potential PET-MAD (92 atoms): 651 s on 16 vCPUs (Intel Xeon).", "rev-vdW-DF2 search for a saddle and its ends in our DFT code, with the learned potential PET-MAD choosing the steps, 2 runs (92 atoms): 701 to 809 s each on 16 vCPUs (AMD EPYC, Intel Xeon).", "rev-vdW-DF2 relaxation of a slab in our DFT code (80 atoms): 58 s on 16 vCPUs (Intel Xeon).", "rev-vdW-DF2 single point on a slab in our DFT code, with a search for lower electronic states, 3 runs (80 to 92 atoms): 29 to 641 s each on 16 vCPUs (AMD EPYC).", "r²SCAN+rVV10 single point on a slab in our DFT code, with a search for lower electronic states, 2 runs (80 to 92 atoms): 193 to 317 s each on 16 vCPUs (AMD EPYC).", "optB88-vdW single point on a slab in our DFT code, with a search for lower electronic states, 2 runs (80 to 92 atoms): 49 to 205 s each on 16 vCPUs (AMD EPYC, Intel Xeon).", "RPBE single point on a slab in our DFT code, with a search for lower electronic states, 2 runs (80 to 92 atoms): 56 to 57 s each on 16 vCPUs (AMD EPYC).", "searches for saddles and their ends with a learned potential, and not DFT (92 atoms): 7 s on one shared H100.", "rev-vdW-DF2 force constants of an adsorbate by finite differences in our DFT code, 2 runs (92 atoms): 1,012 to 4,311 s each on 16 vCPUs (AMD EPYC, Intel Xeon)."]}